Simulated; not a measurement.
{"formula": "VW3Mo8", "space_group": "Immm", "property": "electric field gradients and quadrupole couplings", "method": {"name": "r²SCAN", "program": "dft", "known_error": "In our tests on 74 crystals, 83 quadrupole couplings of various elements lay typically 10% from the measured ones, and within 25% four times in five, though small ones can be far off."}, "notes": ["The gradients are for atoms at rest. Vzz is the tensor's principal value of largest size. A coupling is the size of eQVzz/h, for the isotope's tabulated quadrupole moment Q (Stone, IAEA, INDC(NDS)-0833, 2021). A site's number counts its element's sites in the structure's order.", "Spin–orbit coupling is left out, which can move the gradients at and beside W. In our tests it moved some heavy elements' by next to nothing, and Bi's in Bi₂Se₃ by over half.", "We haven't compared a gradient at W1 and W2 with measurement, so the known error doesn't cover it."], "caution": "Some of these results are doubtful; see the notes after them.", "values": {"sites": {"V": {"Vzz_1e21_V_per_m2": -0.45, "asymmetry": 0.11, "Vzz_axis": "along c", "isotope": "51V", "quadrupole_coupling_size_MHz": 0.568, "highest_NQR_line_MHz": 0.122}, "W1": {"Vzz_1e21_V_per_m2": -1.89, "asymmetry": 0.6}, "W2": {"Vzz_1e21_V_per_m2": -1.41, "asymmetry": 0.01}, "Mo1": {"Vzz_1e21_V_per_m2": 0.43, "asymmetry": 0.49, "isotope": "95Mo", "quadrupole_coupling_size_MHz": 0.23, "highest_NQR_line_MHz": 0.066}, "Mo2": {"Vzz_1e21_V_per_m2": -1.41, "asymmetry": 0.39, "isotope": "95Mo", "quadrupole_coupling_size_MHz": 0.748, "highest_NQR_line_MHz": 0.218}, "Mo3": {"Vzz_1e21_V_per_m2": 0.85, "asymmetry": 0.37, "isotope": "95Mo", "quadrupole_coupling_size_MHz": 0.454, "highest_NQR_line_MHz": 0.133}}}, "structure": {"cell": {"a": 4.437, "b": 8.89, "c": 9.436}, "sites": [["V", "2a", 0, 0, 0], ["W", "2d", 0.5, 0, 0.5], ["W", "4h", 0, 0.2516, 0.5], ["Mo", "4i", 0, 0, 0.3319], ["Mo", "4j", 0.5, 0, 0.1655], ["Mo", "8l", 0, 0.2489, 0.1664]], "relaxed_in": "r²SCAN", "starting_structure": "a guess, made by putting other elements into another crystal's structure, and relaxing or resizing it with learned potentials"}, "ground_state": {"method": "r²SCAN", "program": "dft", "energy_above_hull_meV_per_atom": 2, "magnetic_order": "none"}, "notes_on_the_results": {"notes": ["At V, a coarser mesh of k-points changes the gradient by 18%.", "By Löwdin's projections, V's d orbitals hold 3.83 electrons, and dxy + dx²−y² − (dxz + dyz)/2 − dz² is −0.02, with z along the axis of Vzz. These counts move charge from anions to cations, so they compare only between sites with like neighbours, and to about 0.03 electron. A positive imbalance makes Vzz more positive, but uneven p orbitals, which aren't counted, often outweigh it.", "At W1, W2, Mo1, Mo2 and Mo3, a coarser mesh of k-points may change the gradient by up to a quarter, or by 0.04 × 10²¹ V/m² where it is small."]}, "run_times": {"this_property": ["r²SCAN single point with electric field gradients, 2 runs (12 atoms): 11 s (540 k-points) and 20 s (1,029 k-points) on 16 vCPUs (AMD EPYC).", "r²SCAN single point (12 atoms, 540 k-points): 15 s on 16 vCPUs (AMD EPYC).", "Together these used 12 vCPU-minutes."]}}